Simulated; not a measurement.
{"formula": "Fe3Pd2Pt2", "space_group": "C2/m", "property": "relaxed structure and formation energy", "method": {"name": "r²SCAN", "program": "dft", "known_error": "On magnetic metals in our tests, it missed measured formation enthalpies by 0.08 eV per atom and volumes by 2% on average. Its competing phases and elements may have used any of our builds. Put on one zero, their energies agreed within 0.13 meV per atom in nine of ten, but about one magnetic run in fifty ended in another state."}, "notes": ["A learned potential took the relaxation's first steps, and DFT finished it. No distortion of lower symmetry was looked for, except any that an order of spins or orbitals brings, so the crystal may be unstable against one.", "The values with spin–orbit coupling rest on a further run, with no atom moved and the spins started along c. All the others leave it out.", "The hull is built from a list of measured and predicted phases of these elements, in the same method. Most of those were relaxed by a learned potential and then loosely by DFT, which in a few left the potential's cell as it was.", "In our tests the cohesive energies of 22 transition metals missed by 0.4 eV per atom on average, and a compound carries its elements' errors in proportion.", "The states at the Fermi level are averaged over about 0.1 eV.", "A label such as Fe1 counts that element's sites, in the structure's order.", "The formation energy is relative to ferromagnetic bcc Fe, fcc Pd (ferromagnetic in r²SCAN, unlike the real metal; the moments lower that metal by about 10 meV per Pd atom) and fcc Pt.", "Our list of phases has no other structure of this formula, so none was compared.", "r²SCAN puts the magnetic metals Cr, Fe and Co too low in energy beside many of their compounds, so one that has been made can seem unstable, most of all where that element is among its competing phases. In our tests, the formation energies of CoSb, Co₂P, Zr₂Co, HfCo₂, FeGe, FeSi and Cr₃Si lay about 0.1 to 0.2 eV per atom above measured ones, but those of Pt's alloys with Cr or Fe (CrPt₃, FePt, FePt₃ and Fe₃Pt) lay about as far below.", "r²SCAN can give a metal moments that are too large, or that the real one lacks, and can choose the wrong order."], "structure": {"cell": {"a": 8.621, "b": 3.729, "c": 6.201, "beta": 98.83}, "sites": [["Fe", "2a", 0, 0, 0], ["Fe", "4i", 0.291, 0, 0.8499], ["Pd", "4i", 0.1407, 0, 0.4232], ["Pt", "4i", 0.4205, 0, 0.2582]], "relaxed_in": "r²SCAN", "before_relaxation": {"source": "a calculated one from the Alexandria database", "space_group": "C2/m", "cell": {"a": 8.628, "b": 3.798, "c": 6.155, "beta": 98.07}, "sites": [["Fe", "2a", 0, 0, 0], ["Fe", "4i", 0.287, 0, 0.8525], ["Pd", "4i", 0.1421, 0, 0.4211], ["Pt", "4i", 0.4237, 0, 0.2585]]}}, "values": {"formation_energy_eV_per_atom": -0.213, "energy_above_hull_meV_per_atom": 51, "cohesive_energy_eV_per_atom": 5.01, "band_gap_eV": 0.0, "states_at_fermi_level_per_eV_per_atom": 0.61, "unenhanced_sommerfeld_coefficient_mJ_per_K2_per_mol_of_atoms": 1.44, "density_g_per_cm3": 12.99, "volume_Å3_per_atom": 14.07, "magnetic_order": "ferromagnetic", "kind_of_order_is_decided_in_this_method": true, "net_moment_μB_per_formula_unit": 10.7, "formation_energy_with_spin_orbit_eV_per_atom": -0.203, "band_gap_with_spin_orbit_eV": 0.0, "states_at_fermi_level_with_spin_orbit_per_eV_per_atom": 0.62, "dimensions_of_bonding": 3, "is_polar": false, "nearest_neighbours_Å": {"Fe–Pt": 2.61, "Fe–Pd": 2.64}, "neighbours": {"Fe1": "4 Pt at 2.62 Å, 6 Fe (4 at 2.66 and 2 at 2.81 Å) and 2 Pd at 2.72 Å [cuboctahedron]", "Fe2": "4 Pt (1 at 2.61, 2 at 2.62 and 1 at 2.67 Å), 3 Pd (2 at 2.64 and 1 at 2.76 Å) and 5 Fe (2 at 2.66, 2 at 2.80 and 1 at 2.81 Å) [cuboctahedron]", "Pd": "4 Fe (2 at 2.64, 1 at 2.72 and 1 at 2.76 Å), 3 Pd (2 at 2.72 and 1 at 2.74 Å) and 5 Pt (2 at 2.74, 1 at 2.76 and 2 at 2.82 Å) [cuboctahedron]", "Pt": "6 Fe (1 at 2.61, 4 at 2.62 and 1 at 2.67 Å), 5 Pd (2 at 2.74, 1 at 2.76 and 2 at 2.82 Å) and 1 Pt at 3.10 Å [cuboctahedron]"}, "lowest_mixture_of_other_formulas": [{"formula": "FePt", "space_group": "P4/mmm", "share_of_atoms": 0.571, "formation_energy_eV_per_atom": -0.341, "structure_is_from": "the Materials Project"}, {"formula": "FePd2", "space_group": "I4/mmm", "share_of_atoms": 0.429, "formation_energy_eV_per_atom": -0.161, "structure_is_from": "Alexandria"}], "energy_above_that_mixture_meV_per_atom": 51}, "run_times": {"relaxation_and_ground_state": ["The learned potential PET-OMat, first guess at the structure, which DFT may not use (7 atoms): 14 s on 4 vCPUs (AMD EPYC).", "r²SCAN single point, 2 runs (7 atoms): 11 s (96 k-points, spin-polarised) and 14 s (480 k-points, light settings) on 4 vCPUs (AMD EPYC).", "r²SCAN single point, 19 runs (spin-polarised): from 11 s (7 atoms, 480 k-points, light settings) to 50 s (14 atoms, 480 k-points) on 16 vCPUs (AMD EPYC), summing to 6.5 min.", "r²SCAN relaxation, 2 runs (spin-polarised): 29 s (7 atoms, 400 k-points, 8 steps) and 49 s (14 atoms, 216 k-points, 9 steps) on 16 vCPUs (AMD EPYC).", "r²SCAN single point with band energies, 2 runs (7 atoms, 960 k-points, bands at 299 k-points, spin-polarised): 26 to 28 s each on 16 vCPUs (AMD EPYC).", "r²SCAN single point with density of states (7 atoms, 225 k-points, 1,800-point k-mesh for the density of states, spin-polarised): 19 s on 16 vCPUs (AMD EPYC).", "r²SCAN+SOC single point with density of states (7 atoms, 225 k-points, 1,800-point k-mesh for the density of states): 58 s on 16 vCPUs (AMD EPYC).", "Together these used 2.7 vCPU-hours."]}}